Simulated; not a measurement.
{"formula": "Mn3O4", "space_group": "I4_1/amd", "property": "surface energy and band edges", "of": {"face": "(1 0 3)", "terminations": ["Mn, with 3 O at 0.64 Å beneath it as cut", "2 O, with O at 0.09 Å beneath it as cut"]}, "method": {"name": "r²SCAN+U (U = 1.7 eV on Mn) on a slab", "program": "dft"}, "notes": ["The cut breaks 19.3 Mn–O (1.93 to 2.30 Å) bonds per nm², for the two new faces together.", "The slab's two sides differ, so its energy and stress are their means, and any pair of numbers is in the order of the terminations.", "With a U, the d or f electrons at a face may have several states, and no other was sought.", "The slab is bare and stoichiometric. A learned potential (PET-OMat) chose its cut.", "The remaining notes are on the crystal's structure and ground state.", "In our tests on oxides, the gap in r²SCAN with a U missed measured ones by 0.5 eV on average, and was about as often too wide as too narrow.", "r²SCAN+U can choose the wrong magnetic order, or give one to a crystal that really has none."], "caution": "Some of these results are doubtful; see the notes after them.", "structure": {"origin_choice": 2, "cell": {"a": 5.78, "c": 9.478}, "sites": [["Mn", "4a", 0, 0.75, 0.125], ["Mn", "8d", 0, 0, 0.5], ["O", "16h", 0, 0.0277, 0.258]], "relaxed_in": "r²SCAN+U (U = 1.7 eV on Mn)", "starting_structure": "a measured one from the Crystallography Open Database", "slab": {"atoms": 84, "thickness_A": 16.6, "surface_cell": {"a": 5.78, "b": 10.27, "gamma": 105.9}}}, "values": {"mean_surface_energy_J_per_m2": null, "ionisation_energy_eV": null, "electron_affinity_eV": null}, "ground_state": {"method": "r²SCAN+U", "program": "dft", "energy_above_hull_meV_per_atom": 0, "magnetic_order": "antiferromagnetic"}, "notes_on_the_results": {"notes": ["As cut, the slab has an electric field inside, from a polar cut or from charge that passes between its sides, and it wasn't relaxed. Another termination of this face needn't have one. Such a field tilts a slab's levels, and makes its energy depend on its thickness. So its figures are unreliable, and none is given as a value.", "The remaining notes are on the crystal's structure and ground state.", "In its magnetic order, a distortion strains the crystal by up to 0.5% and shifts atoms by up to 0.02 Å, which is averaged out in the structure that is given."], "on_the_method": {"known_error": "None applies, since it gives no value."}}, "run_times": {"this_property": ["The learned potential PET-OMat, first guess at the structure, which DFT may not use (14 atoms): 10 s on 4 vCPUs (AMD EPYC).", "The learned potential PET-OMat, screening and relaxations of candidate slabs, 3 runs (at most 96 atoms): from 46 s (1 face) to 4.5 min (12 faces) on 16 vCPUs (Intel Xeon), summing to 7.7 min.", "r²SCAN+U single point, 23 runs (spin-polarised): from 22 s (28 atoms, 54 k-points) to 13 min (84 atoms, 60 k-points, cell with vacuum) on 16 vCPUs (AMD EPYC), summing to 85 min.", "r²SCAN+U single point, 3 runs (14 atoms, spin-polarised): from 25 s (72 k-points) to 33 s (96 k-points) on 4 vCPUs (AMD EPYC), summing to 89 s.", "r²SCAN+U single point, 5 runs (spin-polarised, cell with vacuum): from 6.9 min (70 atoms, 81 k-points) to 24 min (140 atoms, 45 k-points) on 32 vCPUs (AMD EPYC), summing to 61 min.", "r²SCAN+U relaxation in a fixed cell, 13 runs (spin-polarised): from 20 s (14 atoms, 72 k-points, 5 steps) to 14 min (28 atoms, 720 k-points, 5 steps) on 16 vCPUs (AMD EPYC), summing to 54 min.", "r²SCAN+U relaxation in a fixed cell, 2 runs (spin-polarised, cell with vacuum, 6 steps): 7.2 min (84 atoms, 28 k-points) and 12 min (140 atoms, 18 k-points) on 32 vCPUs (AMD EPYC).", "r²SCAN+U single point with band energies, 2 runs (spin-polarised, cell with vacuum): 12 min (84 atoms, 60 k-points, bands at 22 k-points) and 12 min (140 atoms, 9 k-points, bands at 20 k-points) on 16 vCPUs (AMD EPYC).", "r²SCAN+U single point with band energies (14 atoms, 4×4×4 k-mesh, bands at 1 k-point, spin-polarised): 19 s on 4 vCPUs (AMD EPYC).", "r²SCAN+U single point with band energies (140 atoms, 45 k-points, bands at 17 k-points, spin-polarised, cell with vacuum): 19 min on 32 vCPUs (AMD EPYC).", "HSE06 single point with band energies (14 atoms, 4×4×4 k-mesh, bands at 3 k-points, spin-polarised): 72 s on 16 vCPUs (Intel Xeon).", "HSE06 single point (84 atoms, 4 k-points, spin-polarised, cell with vacuum): 2.1 h on 32 vCPUs (AMD EPYC).", "HSE06 single point, unfinished (84 atoms, 8 k-points, spin-polarised, cell with vacuum): 5.0 h on 32 vCPUs (AMD EPYC).", "HSE06 single point, unfinished (56 atoms, 8 k-points, spin-polarised, cell with vacuum): 10 h on 16 vCPUs (AMD EPYC).", "Together these used 485 vCPU-hours.", "These runs were for 7 cuts of its faces together."]}}